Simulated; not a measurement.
{"formula": "MgMnTe2", "space_group": "R3m", "property": "altermagnetism and spin splitting", "method": {"name": "r²SCAN+rVV10", "program": "dft", "known_error": "Its classing of a given order agreed with a second analysis for all 137 antiferromagnets in our tests, so it is as sure as the calculated order and structure."}, "notes": ["These values belong to the calculated collinear order, which may well not be the real one, and another order would have others.", "The values leave out spin–orbit coupling.", "The remaining notes are on the crystal's structure and ground state.", "A non-collinear magnetic order, of which none was calculated, may be lower.", "Without a U, the gap in r²SCAN+rVV10 of a compound with moments on an open d shell can be several times too narrow.", "With spin–orbit coupling a gap in r²SCAN+rVV10 is usually too narrow, so it needn't be nearer the real one than the gap without.", "r²SCAN+rVV10 can choose the wrong magnetic order, or give one to a crystal that really has none."], "caution": "The crystal's structure or ground state is in some doubt; see the notes after the results.", "structure": {"cell": {"a": 4.499, "c": 22.043}, "sites": [["Mg", "3a", 0, 0, 0], ["Mn", "3a", 0, 0, 0.4995], ["Te", "3a", 0, 0, 0.1267], ["Te", "3a", 0, 0, 0.6231]], "relaxed_in": "r²SCAN+rVV10", "starting_structure": "a calculated one from the Alexandria database"}, "values": {"is_altermagnet": false, "largest_spin_moment_within_a_sphere_μB": 4.38}, "ground_state": {"method": "r²SCAN+rVV10", "program": "dft", "energy_above_hull_meV_per_atom": 23, "magnetic_order": "antiferromagnetic"}, "notes_on_the_results": {"notes": ["In the calculated order, spins are opposed in 2/3 of the Mn–Mn pairs at 4.50 Å. The real crystal's pattern can be another.", "It isn't an altermagnet, since a translation takes one spin's atoms to the other's, which makes the two spins' bands the same at every k-point. None of the orders that were searched is one.", "The remaining notes are on the crystal's structure and ground state.", "In its magnetic order, a distortion strains the crystal by up to 0.4%, which is averaged out in the structure that is given."]}}